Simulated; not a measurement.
{"material": "amorphous Si₅₄Mg₄₀B₆ oxynitride with 35% N", "nominal_atomic_percent": {"B": 2.57, "Mg": 17.12, "N": 20.02, "O": 37.18, "Si": 23.11}, "how_its_cells_were_made": "The learned potential PET-MAD-S 1.6 cooled 6 melts of about 99 atoms (starting temperature 3700 to 4300 K) at 100 to 120 K/ps, with its pressure corrected to DFT's, to 45% of their starting temperature, and then to 300 K in a few ps. VASP, in r²SCAN+rVV10 without spin, then relaxed each glass's atoms and volume at 0 K. Springs kept the hot anions from pairing. So fast a quench leaves more disorder than a real glass has, and the composition may really crystallise or unmix.", "cell": "Number 3 of 6. One cell's values scatter about the glass's.", "atoms_in_the_cell": {"B": 2, "Mg": 18, "N": 20, "O": 37, "Si": 23}, "structure": {"method": "A learned potential's quench, last relaxed in r²SCAN+rVV10 by our DFT code.", "cubic_cell_side_angstrom": 10.57, "positions_angstrom": {"B": [[6.63, 5.77, 10.38], [1.16, 9.47, 5.24]], "Mg": [[4.07, 2.03, 9.46], [9.26, 9.56, 10.46], [6.52, 0.91, 2.25], [4.27, 7.13, 8.64], [1.37, 6.17, 1.31], [6.92, 7.66, 8.79], [5.0, 6.32, 1.58], [6.96, 1.48, 10.0], [3.04, 8.88, 0.91], [8.82, 1.83, 5.73], [3.01, 4.02, 7.0], [8.48, 7.1, 1.29], [4.96, 10.44, 7.92], [5.59, 2.98, 4.64], [9.74, 5.09, 3.15], [9.99, 10.2, 7.37], [1.49, 2.47, 4.39], [8.76, 9.77, 3.55]], "N": [[6.86, 5.37, 1.13], [4.92, 8.43, 1.32], [5.32, 3.82, 2.84], [3.33, 5.19, 1.18], [4.48, 9.13, 4.03], [3.54, 6.5, 3.72], [2.35, 7.46, 8.02], [2.87, 0.66, 8.42], [0.24, 9.54, 4.23], [4.98, 3.91, 6.42], [5.75, 1.7, 8.4], [9.32, 3.64, 9.48], [2.28, 0.1, 0.5], [7.07, 4.2, 7.72], [7.51, 8.51, 0.03], [9.89, 8.76, 1.72], [2.03, 5.52, 5.87], [0.56, 9.63, 9.1], [3.2, 2.7, 1.05], [8.4, 8.49, 7.55]], "O": [[1.26, 10.4, 6.28], [2.74, 3.9, 3.66], [5.41, 1.08, 4.04], [1.14, 4.41, 10.55], [6.92, 5.57, 5.27], [2.07, 1.18, 3.09], [9.84, 5.52, 1.11], [5.67, 6.65, 7.31], [10.08, 2.73, 4.2], [8.52, 1.06, 2.85], [9.18, 5.67, 7.4], [8.8, 0.88, 9.78], [0.7, 1.75, 9.62], [2.2, 2.3, 6.21], [8.68, 10.41, 5.72], [8.57, 6.52, 3.31], [6.97, 2.26, 5.91], [6.13, 9.84, 6.19], [0.14, 7.57, 6.47], [5.85, 0.21, 0.44], [7.72, 8.15, 4.97], [2.14, 8.53, 2.67], [6.11, 7.13, 3.24], [3.89, 0.23, 6.09], [5.22, 8.91, 9.16], [0.97, 5.72, 3.26], [6.88, 9.65, 2.94], [1.87, 7.61, 0.04], [10.33, 7.19, 9.05], [8.09, 3.73, 2.96], [9.74, 1.67, 7.46], [5.46, 6.28, 9.95], [7.79, 5.93, 9.52], [6.88, 2.55, 1.04], [10.12, 2.94, 1.53], [3.25, 3.83, 9.08], [2.16, 8.37, 5.31]], "Si": [[2.31, 5.48, 4.18], [10.15, 4.13, 0.35], [6.08, 5.23, 6.68], [6.17, 2.82, 7.24], [5.64, 8.65, 2.84], [7.69, 9.21, 6.18], [9.19, 2.48, 2.83], [3.76, 3.93, 2.29], [5.04, 10.42, 4.98], [7.33, 6.75, 4.25], [1.59, 0.34, 9.52], [0.54, 8.93, 2.75], [3.17, 8.06, 3.96], [6.74, 3.91, 1.9], [1.72, 7.03, 6.53], [9.75, 1.98, 9.05], [2.52, 0.83, 6.79], [2.43, 1.3, 1.58], [5.98, 9.16, 0.13], [1.2, 8.01, 9.18], [2.74, 4.1, 0.01], [8.4, 4.77, 8.53], [9.57, 7.24, 7.6]]}}, "density": {"method": "The volume that VASP's r²SCAN+rVV10 gave after the learned potential's quench.", "known_error": "It was 4% from the measured density (root mean square) in 45 oxide glasses and dense films.", "g_per_cm3": 2.78}, "thermal_conductivity": {"method": "Calculated by the harmonic theory of Allen and Feldman, in r²SCAN+rVV10 without spin, by our plane-wave PAW DFT code. That relaxed the cell's atoms again at its volume, to 0.003 eV/Å, and found its force constants by perturbation theory, at 500 eV and Γ. They were interpolated to 4×4×4 wavevectors, with the long-ranged forces of the Born charges. A mode's diffusivity sums its couplings to the others by the heat flux, and we gave that sum's delta function a Gaussian's standard deviation of 1.5 meV, which is four spacings of the lower half of the modes. The modes have Bose–Einstein statistics, and the structure is frozen at every temperature. Anharmonicity, the long free paths of sound waves, any electrons' heat and a film's interfaces are left out.", "known_error": "It usually reads low, and it failed its check on films. For about 55 bulk oxide glasses at room temperature, it gave a median 0.8 of the measured value, and 0.65 to 1.1 for eight in ten. About a quarter of those were measured as diffusivities, which we multiplied by our own heat capacities. For 19 oxide and nitride films the median was 0.8 too, but that range was 0.5 to 1.6, and it predicted the changes between one laboratory's films no better than assuming none. In–Zn and In–Ga–Zn oxides read 0.45 to 0.75, and no oxide of Hf or Zr could be checked. Other temperatures are nearly unchecked, and the cold values can be much lower still, as Si₃N₄'s was at 100 K.", "cautions": ["Some of these results are doubtful; see the notes after them."], "at_300_k_w_per_m_k": 1.15, "along_x_y_and_z_at_300_k_w_per_m_k": [1.12, 1.08, 1.25], "by_temperature_w_per_m_k": {"100 K": 0.519, "150 K": 0.77, "200 K": 0.942, "250 K": 1.06, "300 K": 1.15, "400 K": 1.26, "500 K": 1.32, "600 K": 1.36}, "notes_on_the_results": {"cautions": ["In this cell, halving or doubling the Gaussian changes the value at 100 K by 10%."]}}, "dielectric_response": {"method": "Perturbation theory in r²SCAN+rVV10 by our DFT code, on a shifted 2×2×2 mesh, with the ions' part from the harmonic modes at Γ. One soft mode can dominate that part in a cell.", "known_error": "These weren't themselves checked against measurements. In 356 oxide cells both constants were a median 2% above those of a method in VASP, whose static constant erred by about 25% against measured oxides. That one was 1.6 to 1.8 times too high for five of nine films with much La or Zr, and only 0.4 to 0.6 of the four highest measured constants, those of Nb₂O₅, SrTa₂O₆, LaLuO₃ and a bismuth borate.", "electronic_dielectric_constant": 3.03, "static_dielectric_constant": 7.27, "mean_born_charges_e": {"B": 2.2, "Mg": 2.05, "N": -2.12, "O": -1.85, "Si": 3.02}}, "run_times": ["r²SCAN+rVV10 relaxation, perturbation theory with a field and Allen–Feldman sums in our DFT code (100 atoms): 381 s on 16 vCPUs (AMD EPYC)."]}